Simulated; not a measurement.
{"formula": "Y2Ni3RuSi4", "space_group": "P-4m2", "property": "Mössbauer parameters", "of": {"nucleus": "99Ru"}, "method": {"name": "r²SCAN", "program": "dft", "known_error": "In our tests its isomer shifts missed 11 measured ones by 0.06 mm/s on average, of a range of 1.9."}, "notes": ["The parameters are for atoms at rest. Velocities are for the γ ray of 89.4 keV. The coupling is eQVzz, for the excited level's tabulated quadrupole moment Q of +231 mb (Stone, IAEA, INDC(NDS)-0833, 2021).", "The isomer shift is against Ru metal, from the density at the nucleus by a straight line that is fitted to the measured shifts of 11 sites. Four of those are complex ions, which we calculated in salts of our own choice. We haven't compared this nucleus's calculated couplings with measured ones."], "caution": "Some of these results are doubtful; see the notes after them.", "structure": {"cell": {"a": 3.95, "c": 9.63}, "sites": [["Y", "2g", 0, 0.5, 0.2589], ["Ni", "1a", 0, 0, 0], ["Ni", "2g", 0, 0.5, 0.6243], ["Ru", "1b", 0.5, 0.5, 0], ["Si", "1c", 0.5, 0.5, 0.5], ["Si", "1d", 0, 0, 0.5], ["Si", "2g", 0, 0.5, 0.8662]], "relaxed_in": "r²SCAN", "starting_structure": "a calculated one from the Alexandria database"}, "values": {"sites": {"Ru": {"isomer_shift_mm_per_s": -0.2, "quadrupole_coupling_mm_per_s": -0.07, "Vzz_1e21_V_per_m2": -0.88, "asymmetry": 0, "Vzz_axis": "along c"}}}, "ground_state": {"method": "r²SCAN", "program": "dft", "energy_above_hull_meV_per_atom": 0, "magnetic_order": "none"}, "notes_on_the_results": {"notes": ["At Ru, a coarser mesh of k-points changes the quadrupole coupling by 0.01 mm/s.", "By Löwdin's projections, Ru's d orbitals hold 7.55 electrons, and dxy + dx²−y² − (dxz + dyz)/2 − dz² is −0.13, with z along the axis of Vzz. These counts move charge from anions to cations, so they compare only between sites with like neighbours, and to about 0.03 electron. A positive imbalance makes Vzz more positive, but uneven p orbitals, which aren't counted, often outweigh it."]}, "run_times": {"this_property": ["r²SCAN single point with electric field gradients (10 atoms, 2,700 k-points): 32 s on 16 vCPUs (AMD EPYC).", "r²SCAN single point with electric field gradients (10 atoms, 1,280 k-points): 50 s on 4 vCPUs (AMD EPYC).", "r²SCAN single point (10 atoms, 588 k-points): 44 s on 4 vCPUs (AMD EPYC).", "Together these used 15 vCPU-minutes."]}}